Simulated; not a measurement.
{"formula": "YCrO3", "space_group": "R-3c", "property": "altermagnetism and spin splitting", "method": {"name": "r²SCAN+U (U = 1 eV on Cr)", "program": "dft", "known_error": "Its classing of a given order agreed with a second analysis for all 137 antiferromagnets in our tests, and r²SCAN overstated the largest splitting by 40% in the one metal that we set against photoemission (Yang et al., arXiv:2405.12575)."}, "notes": ["In the calculated order, spins are opposed in all of the Cr–Cr pairs at 3.80 Å and in none at 5.30 Å. The real crystal's pattern can be another.", "The remaining notes are on the crystal's structure and ground state.", "In our tests on oxides, the gap in r²SCAN with a U missed measured ones by 0.5 eV on average, and was about as often too wide as too narrow.", "r²SCAN+U can choose the wrong magnetic order, or give one to a crystal that really has none."], "caution": "The crystal's structure or ground state is in some doubt; see the notes after the results.", "values": {"is_altermagnet": true, "largest_spin_moment_within_a_sphere_μB": 2.36, "wave_type": "g", "mean_splitting_in_the_top_1_eV_of_filled_states_eV": 0.032, "mean_splitting_in_the_bottom_1_eV_of_empty_states_eV": 0.017, "largest_splitting_in_those_filled_states_eV": 0.164, "is_clearly_below_other_sorts_of_order": true, "best_other_order_less_best_altermagnet_meV_per_magnetic_atom": 13}, "measured": ["Measured on YCrO3 (orthorhombic perovskite, Pnma): ordered moment 3 μB (for Cr, neutron diffraction).", "Measured on YCrO3 (orthorhombic perovskite, Pnma): ordered moment 2.45 μB (for Cr, 12 K, neutron powder diffraction)."], "structure": {"cell": {"a": 5.439, "c": 12.804}, "sites": [["Y", "6a", 0, 0, 0.25], ["Cr", "6b", 0, 0, 0], ["O", "18e", 0.4071, 0, 0.25]], "relaxed_in": "r²SCAN+U (U = 1 eV on Cr)", "starting_structure": "a calculated one from the Open Quantum Materials Database"}, "ground_state": {"method": "r²SCAN+U", "program": "dft", "energy_above_hull_meV_per_atom": 60, "magnetic_order": "antiferromagnetic"}, "notes_on_the_results": {"notes": ["It is an altermagnet, of g-wave type. No translation or inversion takes one spin's atoms to the other's, but a twofold rotation does. So the two spins' bands are split, with a sign that changes across four surfaces through Γ. Of the orders that were searched, the best that isn't an altermagnet lies 13 meV per Cr higher. That compares the best order of each sort on the structure and k-points of the search's rougher runs, and so leaves out what each gains by relaxing. An order that alternates from cell to cell is no altermagnet. For each of the 3 distinct ways to double the cell, the one that is most like this order was also run, with no atom moved from this order's own relaxed structure. The lowest of those, which alternates across the (012) planes, lies 13 meV per Cr higher. The energy that is given for the best other order counts the lowest of the doubled cells too.", "The splittings leave out spin–orbit coupling, and are between each band and the same band of the other spin at its k-point. A mean splitting is over a mesh of 1,009 k-points that is skewed to keep off the planes where symmetry allows no splitting. The largest splitting found in the top 1 eV of the filled states is 0.16 eV, between −0.41 and −0.25 eV from the valence top, at a point near k = (0.34, 0.24, 0.7). Bands are paired in order of energy, which understates a splitting where they cross. Here k is in the reciprocal axes of the conventional cell.", "The remaining notes are on the crystal's structure and ground state.", "The crystal lies 60 meV per atom above another structure of this formula, one from the Materials Project in space group Pnma."]}, "run_times": {"this_property": ["r²SCAN+U single point with band energies (10 atoms, 7×7×7 k-mesh, bands at 504 k-points, spin-polarised): 28 s on 16 vCPUs (Intel Xeon).", "r²SCAN+U single point, 2 runs (spin-polarised): 23 s (10 atoms, 6×6×6 k-mesh) and 57 s (20 atoms, 108 k-points) on 4 vCPUs (Intel Xeon).", "r²SCAN+U single point, 2 runs (20 atoms, 108 k-points, spin-polarised): 20 to 25 s each on 16 vCPUs (Intel Xeon).", "Together these used 25 vCPU-minutes."]}}